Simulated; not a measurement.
{"formula": "Na2LiGaBr4", "space_group": "Imma", "property": "band gap", "method": {"name": "HSE06, without phonons or spin–orbit coupling, but for the values that name the coupling", "program": "dft", "known_error": "In our tests on 31 oxides and halides of Zn, Cd, Ga, In, Ge, Sn or Sb, HSE06's gap was nearly always narrower than the measured one, by 0.55 eV on average."}, "notes": ["HSE06's band edges were sought on its k-mesh, at points where the ground state's bands lie at or near their edges, and where its own levels pointed to a narrower gap. So a place that symmetry doesn't fix is usually taken from those bands, and is only rough.", "Coordinates of k are in the reciprocal axes of the conventional cell."], "structure": {"cell": {"a": 8.331, "b": 8.389, "c": 11.821}, "sites": [["Na", "4a", 0, 0, 0], ["Na", "4c", 0.25, 0.25, 0.25], ["Li", "4b", 0, 0, 0.5], ["Ga", "4d", 0.25, 0.25, 0.75], ["Br", "8h", 0, 0.0123, 0.2583], ["Br", "8i", 0.2389, 0.25, 0.4944]], "relaxed_in": "r²SCAN+rVV10", "starting_structure": "a calculated one from the Alexandria database"}, "values": {"band_gap_eV": 3.82, "gap_type": "indirect", "valence_top_at": "near k = (0.13, 0.65, 0)", "conduction_bottom_at": "Γ", "least_direct_gap_eV": 3.91, "least_direct_gap_at": "zone-boundary point k = (0, 0.5, 0.5)", "band_gap_with_spin_orbit_eV": 3.81}, "ground_state": {"method": "r²SCAN+rVV10", "program": "dft", "energy_above_hull_meV_per_atom": 87, "band_gap_eV": 3.33, "magnetic_order": "none"}, "notes_on_the_results": {"notes": ["The gap with spin–orbit coupling is HSE06's, less the 0.01 eV that the coupling takes from the gap in r²SCAN on this structure."]}, "run_times": {"this_property": ["HSE06 single point with band energies (16 atoms, 16 k-points, bands at 6 k-points): 28 s on 16 vCPUs (Intel Xeon).", "r²SCAN single point, 2 runs (16 atoms): 10 s (3×3×3 k-mesh) and 19 s (5×5×5 k-mesh) on 4 vCPUs (Intel Xeon).", "r²SCAN single point with band energies, 2 runs (16 atoms, 3×3×3 k-mesh): 4 s (bands at 30 k-points) and 11 s (bands at 55 k-points) on 16 vCPUs.", "r²SCAN+SOC single point with band energies (16 atoms, 3×3×3 k-mesh, with a search for the band edges over many further k-points): 17 s on 16 vCPUs (Intel Xeon).", "Together these used 18 vCPU-minutes.", "Of these, the runs added for a study of the band edges with spin–orbit coupling (methods run: r²SCAN, r²SCAN+SOC) used 10 vCPU-minutes.", "A calculation may also rest on runs that weren't added for it."]}}